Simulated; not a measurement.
{"formula": "La2CuO4", "space_group": "Cmce", "property": "magnetic ground state among collinear orders", "method": {"name": "r²SCAN", "program": "dft", "known_error": "On insulators without a U in our tests, it told rightly whether a magnet has a net moment or is an antiferromagnet in 124 of 135, missed measured ordered moments by 0.4 μB on average, and gave an order to 9 of 22 that really have none. Its competing phases and elements may have used any of our builds. Put on one zero, their energies agreed within 0.13 meV per atom in nine of ten, but about one magnetic run in fifty ended in another state."}, "notes": ["The moments are spins alone, and a site's is that within a sphere whose radius is about 0.4 of its atom's shortest bond.", "A real form can lie above another if it is made at high pressure or temperature. DFT can also misrank two forms, as r²SCAN puts rutile above anatase, and hcp Co above bcc."], "caution": "Some of these results are doubtful; see the notes after them.", "structure": {"cell": {"a": 5.324, "b": 13.143, "c": 5.454}, "sites": [["La", "8f", 0, 0.1389, 0.4888], ["Cu", "4a", 0, 0, 0], ["O", "8e", 0.25, 0.4901, 0.25], ["O", "8f", 0, 0.1856, 0.0517]], "relaxed_in": "r²SCAN", "starting_structure": "a calculated one from the Materials Project"}, "values": {"magnetic_order": "antiferromagnetic", "kind_of_order_is_decided_in_this_method": true, "net_moment_μB_per_formula_unit": 0.0, "site_moments_μB": {"Cu": [0.5, -0.5]}, "list_of_orders": [{"order": "spins opposed in all of the Cu–Cu pairs at 3.81 Å, all at 7.09 Å and none at 7.12 Å", "energy_meV_per_magnetic_atom": -31}, {"order": "the ground state's order (spins opposed in all of the Cu–Cu pairs at 3.81 Å, 2/3 at 7.09 Å and 1/3 at 7.12 Å)", "energy_meV_per_magnetic_atom": -31}, {"order": "spins opposed in all of the Cu–Cu pairs at 3.81 Å, none at 7.09 Å and all at 7.12 Å", "energy_meV_per_magnetic_atom": -31}, {"order": "spins opposed in all of the Cu–Cu pairs at 3.81 Å, all at 7.09 Å and none at 7.12 Å (0.5 μB on only 2/3 of the Cu)", "energy_meV_per_magnetic_atom": 0}]}, "measured": ["The measured magnetic order is antiferromagnetic, by neutron diffraction, on a powder (quoted by Tranquada, arXiv:cond-mat/0512115, 2005).", "The measured ordered moment of its Cu atoms is 0.6 μB, at a low temperature, by neutron diffraction, on a single crystal (quoted by Tranquada, arXiv:cond-mat/0512115, 2005).", "A real order can be non-collinear, or repeat over a longer distance than any of the few arrangements that are calculated.", "An ordered moment that is measured by neutrons includes the orbital part, and in an antiferromagnet is lowered by zero-point fluctuations of the spins, while a calculated one is the spin within a sphere."], "ground_state": {"method": "r²SCAN", "program": "dft", "energy_above_hull_meV_per_atom": 25}, "notes_on_the_results": {"notes": ["By their coarse meshes of k-points, the list's energies can be several meV off.", "The crystal's relaxation began in space group Cmc2_1 with 42 atoms in the primitive cell, and ended within 0.03 Å of the higher symmetry of space group Cmce.", "The crystal lies 25 meV per atom above another structure of this formula, one from the Materials Project in space group I4/mmm.", "Spins are opposed in all of the Cu–Cu pairs at 3.81 Å and in none at 5.32 Å. The pairs that O bridges at over 140° are Cu–O–Cu at 3.81 Å (172°), all opposed.", "No state is clearly lower than this one, of those found from 16 collinear starts. The list's distances and energies, per Cu, are from rougher runs with fewer k-points, on the structure relaxed from parallel spins. With the two compared states relaxed and with the full k-points, this state lies 32 meV per Cu below the state that parallel spins led to. Some spins of a parallel start turned over by themselves, so there is no relaxed parallel state to compare with. The list leaves out further states, from +2.6 up. In the list, the state at 0 is a metal.", "Without a U, the gap in r²SCAN of a compound with moments on an open d shell can be several times too narrow."]}}